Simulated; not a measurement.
{"property": "binding energies and charge levels of a defect pair", "host": "wurtzite AlN", "formula": "AlN", "space_group": "P6_3mc", "defect": "S on a site of N next to S on a site of N", "symbol": "S_N–S_N", "method": "The defects' values and the gaps are calculated by DFT, and not measured. The main ones are the hybrid HSE06's, with PBE0's and r²SCAN's beside them where those were obtained. The program is the DFT code, a plane-wave PAW code, at 420 eV, with one mean-value k-point in each supercell. In every functional the cell is held at r²SCAN's lattice, and the host's sites and the distances between them are r²SCAN's. At each charge r²SCAN relaxed many starts in the small cell (sites, bonds made or broken, spins and random moves), and the best of those in the main cell. HSE06 then relaxed the best few at the charges that might be stable, with further starts where a carrier might settle on one atom. PBE0, whose gap is wider, relaxed HSE06's lowest states again. Charged cells have Kumagai and Oba's correction (Phys. Rev. B 89, 195205), by our own code, with the static permittivity. Band edges are the perfect crystal's in the same functional, a hybrid's from a coarse mesh plus r²SCAN's change to a fine one, and they aren't shifted to the measured gap. As a check of the size, r²SCAN's lowest structures were relaxed again in the large cell. There is no spin–orbit coupling, dispersion term or vibrational energy. Each run's spin is collinear and fixed. Open shells with no net spin were tried only on dangling bonds in a covalent crystal, or where some moments had turned over by themselves. Holes on separate anions were mostly tried only with parallel spins, so their net spin is undecided.", "known_error": "Against 60 measured levels of pairs, most of them in Si and none a deep one in an oxide, this method's HSE06 missed by 0.09 eV on average and by at most 0.42, so close levels or spins may be in the wrong order, and 14 of the 60 came out metastable or at or beyond a band's edge. Against 18 measured binding energies HSE06 missed by 0.21 eV on average and by at most 0.74, nearly always binding too strongly. Other functionals' values weren't checked against measurements. Levels in wide-gap oxides and nitrides are probably less sure, since they move with the share of exact exchange. The large cell moved about 95% of r²SCAN's levels and bindings by 0.09 eV or less, though it tends to move a layered host's further. Searching 61 defects again, with three times the random moves, found a lower state in HSE06 for 5 of them, by 0.2 to 0.5 eV, and at 7 of 183 stable charges.", "definitions": "The two parts are nearest neighbours of their kinds of site, and an interstitial lies beside its partner or on an atom beside it. A binding energy is the separate parts' energy less the pair's, so it's positive where they attract. At a fixed charge the parts share it in the cheapest way that their counted states allow, which may leave a hole (h⁺) or an electron (e⁻) to the crystal. At a given Fermi level each has its own stable charge, and electrons come and go at that level. A neutral defect is the lowest of its neutral state and its charged ones with their carriers given to the crystal, at the band's edge or self-trapped. Each charge has the lowest sites, shape and spin that were found for it, so a level may join states on unlike sites. Levels are thermodynamic. Stable charges, structures and unlabelled values are HSE06's. A level at or just beyond an edge is of a localised state, and may lie inside the real gap, above all where HSE06's is too narrow. Another functional's values are for the same charges, from its own valence band, and may lie outside its own gap. They're left out where no such state was obtained in it, or its lowest isn't counted. A state isn't counted if a carrier has over 30% of its weight spread on the far half of the atoms, so shallow, hydrogen-like levels are missing, and such a donor or acceptor shows as charged across the gap. Nor is one in which the host breaks down at an extreme charge, by joining its anions with more holes than the parts bring or by further atoms leaving their sites, though most that have a milder charge's shape do count, as do most pairs with v_O at +2. Such states weren't searched in full. A state's energy is its cell's less the perfect cell's, with its electrons exchanged at the valence band's top and no reservoir for its atoms. Its nearest atoms are in Å from its middle. An atom's moment is the spin in its share of the cell, which can be a neighbour's dangling bond's. A small v is a vacancy.", "notes_with_values_in_HSE06_unless_they_name_another_method": [], "band_gap_eV": {"HSE06": 5.6, "PBE0": 6.32, "r2SCAN": 4.88}, "binding_energies": {"at_fixed_charge": [{"reaction": "S_N(+1) + S_N(+1) → S_N–S_N(+2)", "binding_eV": {"HSE06": -0.59, "PBE0": -0.59, "r2SCAN": -0.59, "r2SCAN_in_the_large_cell": -0.53}}, {"reaction": "S_N(0) + S_N(+1) → S_N–S_N(+1)", "binding_eV": {"HSE06": -0.07, "PBE0": -0.07, "r2SCAN": -0.07, "r2SCAN_in_the_large_cell": -0.03}}, {"reaction": "S_N(0) + S_N(0) → S_N–S_N(0)", "binding_eV": {"HSE06": 0.14, "PBE0": 0.14, "r2SCAN": -0.02, "r2SCAN_in_the_large_cell": 0.05}}, {"reaction": "S_N(0) + S_N(0) + e⁻ → S_N–S_N(-1)", "binding_eV": {"HSE06": 0.16}}], "by_fermi_level_in_HSE06": [{"fermi_level": "the valence band's top", "reaction": "S_N(+1) + S_N(+1) → S_N–S_N(+2)", "binding_eV": {"HSE06": -0.59}}, {"fermi_level": "mid-gap", "reaction": "S_N(+1) + S_N(+1) → S_N–S_N(+2)", "binding_eV": {"HSE06": -0.59}}, {"fermi_level": "the conduction band's bottom", "reaction": "S_N(0) + S_N(0) + e⁻ → S_N–S_N(-1)", "binding_eV": {"HSE06": 0.16}}], "between_neutral_defects_in_HSE06": {"binding_eV": {"HSE06": 0.14}, "with_their_carriers_in_the_crystal": []}, "further_apart_in_r2SCAN": {"charge": 2, "about": "Some pairings beyond nearest neighbours, on the nearest pair's kinds of site, each relaxed once at its spin, with no search. A negative energy means that it's bound more strongly.", "pairings": [{"sites_apart_Å": 4.37, "energy_above_the_nearest_pair_eV": {"r2SCAN": -0.27}}, {"sites_apart_Å": 4.37, "energy_above_the_nearest_pair_eV": {"r2SCAN": -0.25}}, {"sites_apart_Å": 4.37, "energy_above_the_nearest_pair_eV": {"r2SCAN": -0.22}}]}}, "stable_charges_in_HSE06": [2, 1, 0, -1], "charge_transition_levels": [{"transition": "(+2/+1)", "above_valence_band_eV": {"HSE06": 4.78, "PBE0": 5.16, "r2SCAN": 4.13, "r2SCAN_in_the_large_cell": 4.17}, "below_conduction_band_in_HSE06_eV": 0.82}, {"transition": "(+1/0)", "above_valence_band_eV": {"HSE06": 5.08, "PBE0": 5.46, "r2SCAN": 4.61, "r2SCAN_in_the_large_cell": 4.6}, "below_conduction_band_in_HSE06_eV": 0.51}, {"transition": "(0/-1)", "above_valence_band_eV": {"HSE06": 5.57, "PBE0": 5.95, "r2SCAN": 4.92, "r2SCAN_in_the_large_cell": 4.86}, "below_conduction_band_in_HSE06_eV": 0.03}], "levels_at_or_just_beyond_an_edge_in_HSE06": [{"transition": "(-1/-2)", "above_valence_band_eV": {"HSE06": 5.94, "r2SCAN": 5.44}, "below_conduction_band_in_HSE06_eV": -0.34}], "parts_alone": {"S_N": {"stable_charges_in_HSE06": [1, 0], "charge_transition_levels": [{"transition": "(+1/0)", "above_valence_band_eV": {"HSE06": 5.29, "PBE0": 5.67, "r2SCAN": 4.65, "r2SCAN_in_the_large_cell": 4.67}, "below_conduction_band_in_HSE06_eV": 0.3}], "levels_at_or_just_beyond_an_edge_in_HSE06": [{"transition": "(0/-1)", "above_valence_band_eV": {"HSE06": 5.71, "PBE0": 6.09, "r2SCAN": 5.27, "r2SCAN_in_the_large_cell": 5.22}, "below_conduction_band_in_HSE06_eV": -0.11, "below_conduction_band_in_PBE0_eV": 0.24}]}}, "states": [{"method": "HSE06", "charge": 2, "stable_for_fermi_levels_eV": [0.0, 4.78], "net_spin_μB": 0, "structure": "One S lies on a 4-fold site of N, with 4 Al at 2.18 to 2.27 Å. One S lies on a 4-fold site of N, with 4 Al at 2.18 to 2.27 Å. Those two atoms are 3.17 Å apart.", "energy_eV": {"HSE06": -1038.001}, "of_which_Kumagai_Oba_correction_eV": 1.039, "nearest_atoms": ["S 0.79 -1.37 0.00", "S -0.79 1.37 0.00", "Al -1.04 -0.61 0.89", "Al -2.59 2.40 0.78", "Al 0.77 -3.45 0.77", "Al 2.56 -0.30 0.78", "Al 1.02 2.39 0.79", "Al -0.79 1.34 -2.26", "Al 0.77 -1.36 -2.28"], "next_state_found": {"method": "HSE06", "higher_by_eV": {"HSE06": 0.06}, "net_spin_μB": 0, "structure": "One S lies on a 4-fold site of N, with 4 Al at 2.18 to 2.26 Å. One S lies on a 4-fold site of N, with 4 Al at 2.21 to 2.22 Å. Those two atoms are 3.16 Å apart."}}, {"method": "HSE06", "charge": 1, "stable_for_fermi_levels_eV": [4.78, 5.08], "net_spin_μB": 1, "structure": "One S lies on a 4-fold site of N, with 4 Al at 2.22 to 2.29 Å. One S lies on a 4-fold site of N, with 4 Al at 2.19 to 2.21 Å. Those two atoms are 3.08 Å apart. Its largest moments, in μB, are 0.28 on Al.", "energy_eV": {"HSE06": -1033.225}, "of_which_Kumagai_Oba_correction_eV": 0.327, "nearest_atoms": ["S 0.73 -0.43 -1.29", "S -0.73 0.43 1.29", "Al 1.07 -0.63 1.95", "Al -2.56 -0.61 1.95", "Al -1.22 0.70 -0.84", "Al -0.76 2.53 1.96", "Al 0.79 -2.52 -0.57", "Al 2.57 0.57 -0.57", "Al 0.79 -0.46 -3.54"], "next_state_found": {"method": "HSE06", "higher_by_eV": {"HSE06": 0.11}, "net_spin_μB": 1, "structure": "One S lies on a 4-fold site of N, with 4 Al at 2.18 to 2.25 Å. One S lies on a 4-fold site of N, with 4 Al at 2.21 to 2.32 Å. Those two atoms are 3.16 Å apart. Its largest moments, in μB, are 0.29 on Al."}}, {"method": "HSE06", "charge": 0, "stable_for_fermi_levels_eV": [5.08, 5.57], "net_spin_μB": 0, "structure": "One S lies on a 4-fold site of N, with 4 Al at 2.20 to 2.42 Å. One S lies 0.32 Å from a 4-fold site of N, with 4 Al at 2.14 to 2.25 Å. Those two atoms are 3.04 Å apart. Of the host's other atoms, these have drawn together: Al–Al from 3.11 to 2.45 Å.", "energy_eV": {"HSE06": -1028.14}, "of_which_Kumagai_Oba_correction_eV": 0, "nearest_atoms": ["S -1.51 0.15 0.13", "S 1.51 -0.15 -0.13", "Al 1.49 -2.08 0.80", "Al 1.50 0.04 -2.31", "Al -3.39 1.09 0.79", "Al -1.60 -1.96 0.78", "Al 0.37 1.40 0.99", "Al -1.60 0.08 -2.11", "Al 2.99 1.23 0.86"], "next_state_found": {"method": "HSE06", "higher_by_eV": {"HSE06": 0.07}, "net_spin_μB": 0, "structure": "One S lies on a 4-fold site of N, with 4 Al at 2.21 to 2.37 Å. One S lies on a 4-fold site of N, with 4 Al at 2.17 to 2.22 Å. Those two atoms are 3.05 Å apart. Of the host's other atoms, these have drawn together: Al–Al from 3.11 to 2.46 Å and Al–Al from 3.11 to 2.45 Å."}}, {"method": "HSE06", "charge": -1, "stable_for_fermi_levels_eV": [5.57, 5.6], "net_spin_μB": 1, "structure": "One S lies on a 4-fold site of N, with 4 Al at 2.21 to 2.37 Å. One S lies on a 4-fold site of N, with 4 Al at 2.21 to 2.25 Å. Those two atoms are 3.04 Å apart. Of the host's other atoms, these have drawn together: Al–Al from 3.11 to 2.46 Å and Al–Al from 3.11 to 2.46 Å. Its largest moments, in μB, are 0.30 on Al.", "energy_eV": {"HSE06": -1022.568}, "of_which_Kumagai_Oba_correction_eV": 0.047, "nearest_atoms": ["S -0.66 -0.38 -1.31", "S 0.66 0.38 1.31", "Al 2.58 -0.55 1.89", "Al 0.81 2.51 1.90", "Al -0.73 -2.49 -0.63", "Al -2.53 0.61 -0.62", "Al -0.74 -0.43 -3.53", "Al 1.34 0.77 -0.78", "Al -1.20 -0.69 1.98"], "next_state_found": {"method": "HSE06", "higher_by_eV": {"HSE06": 0.13}, "net_spin_μB": 1, "structure": "One S lies on a 4-fold site of N, with 4 Al at 2.22 to 2.29 Å. One S lies on a 4-fold site of N, with 4 Al at 2.21 to 2.33 Å. Those two atoms are 3.07 Å apart. Of the host's other atoms, these have drawn together: Al–Al from 3.11 to 2.46 Å and Al–Al from 3.11 to 2.47 Å. Its largest moments, in μB, are 0.30 on Al."}}, {"method": "HSE06", "charge": -2, "stable_for_fermi_levels_eV": null, "net_spin_μB": 0, "structure": "One S lies on a 4-fold site of N, with 4 Al at 2.21 to 2.37 Å. One S lies on a 4-fold site of N, with 4 Al at 2.21 to 2.30 Å. Those two atoms are 3.03 Å apart. Of the host's other atoms, these have drawn together: Al–Al from 3.11 to 2.46 Å, Al–Al from 3.11 to 2.46 Å, Al–Al from 3.11 to 2.46 Å and Al–Al from 3.11 to 2.47 Å.", "energy_eV": {"HSE06": -1016.629}, "of_which_Kumagai_Oba_correction_eV": 0.439}], "search": {"charges_tried": [-4, -3, -2, -1, 0, 1, 2, 3, 4], "r2SCAN_relaxations_in_the_small_cell": 491, "r2SCAN_relaxations_in_the_main_cell": 54, "HSE06_relaxations": 20}, "host_crystal": {"lattice": "relaxed in r²SCAN", "primitive_cell_Å": ["3.1066 0.0000 0.0000", "-1.5533 2.6904 0.0000", "0.0000 0.0000 4.9785"], "atoms_Å": ["Al 0.0000 1.7936 0.0010", "Al 1.5533 0.8968 2.4902", "N 0.0000 1.7936 1.9008", "N 1.5533 0.8968 4.3900"], "static_permittivity_in_r2SCAN_xx_yy_zz": [7.7, 7.7, 9.1], "supercells": {"small": {"atoms": 72, "nearest_image_Å": 9.6}, "main": {"atoms": 160, "nearest_image_Å": 12.4, "matrix": [[-4, 0, 0], [1, -2, 2], [2, 5, 0]], "k_point": [0.188, 0.145, 0.25]}, "large": {"atoms": 320, "nearest_image_Å": 15.9}}}, "run_times": ["search of many r²SCAN relaxations, four at a time, in the small cell, 11 runs (72 atoms): 347 to 762 s each on 16 vCPUs (AMD EPYC).", "r²SCAN relaxation, in the main cell, 58 runs: 26 to 165 s each on 8 vCPUs (AMD EPYC, Intel Xeon).", "HSE06 band edges, in the primitive cell (4 atoms): 8 s on 32 vCPUs (AMD EPYC).", "r²SCAN band edges, in the primitive cell, 2 runs (4 atoms): 6 to 10 s each on 32 vCPUs (AMD EPYC).", "HSE06 relaxation, in the main cell, 21 runs: 5 to 13 s each on one H100.", "r²SCAN relaxation, in the large cell: 29 s on 32 vCPUs (AMD EPYC).", "r²SCAN relaxation, in the large cell, 4 runs: 5 to 9 s each on one H100.", "PBE0 relaxation, in the main cell, 5 runs: 4 to 7 s each on one H100.", "PBE0 band edges, in the primitive cell (4 atoms): 9 s on 32 vCPUs (AMD EPYC)."]}